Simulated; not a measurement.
{"formula": "Ba2IrPtGe", "space_group": "P4/nmm", "property": "orbital make-up of the electronic states", "method": {"name": "r²SCAN, with Löwdin's projections of the states", "program": "our DFT code", "known_error": "In our tests on 61 crystals, our DFT code and VASP agreed within 0.05 eV on a centre and 1 point on a share nine times in ten, but another choice of orbitals often changes a share by 10 to 60% of itself, and typically moves a centre by 0.1 eV, or by 0.3 for an early metal's d and 0.7 for a metal's p."}, "notes": ["Our DFT code projects the states on free atoms' orbitals, made orthogonal by Löwdin's method, and our own script averages over energy, so counts and shares are approximate.", "A shell's centre is the mean energy of the middle 80% of its filled states, over all its element's atoms, and its marks are the means around their 10% and 90% points. Its count includes its share of the bonds, so a formally empty shell has one too.", "Energies are from the Fermi level, and states are counted down to −12 eV, or −17 for Ba 5p, Ge 4s and Ge 4p. A shell may have gaps between its marks, so its centre is a mean and needn't be a level. Weight in a distant band can pull a mark far out, and the centre too.", "Densities of states are of both spins, and are converged to about 5%, except beside narrow peaks and in dips. Those at the Fermi level are averaged over about 0.1 eV, so beside a steep edge they take in its tail.", "The rest of the states lies in shells that aren't named, such as most elements' outer s, or in no orbital, as between the atoms. Most metals' empty p shells aren't projected on, so their neighbours' counts and shares take in part of that weight.", "The empty d shell of Ba is projected on for the shares, and not for the counts.", "The d shell of Ba is wide enough to take in part of the neighbours' states, so its weight at the Fermi level can be too high.", "These states are calculated without spin–orbit coupling, which would split Ba 5p, Ir 5d and Pt 5d."], "values": {"filled_shells": {"Ba 5p": {"electrons_per_atom": 6.0, "centre_eV": -13.81, "lower_mark_eV": -14.2, "upper_mark_eV": -13.2}, "Ir 5d": {"electrons_per_atom": 8.2, "centre_eV": -3.08, "lower_mark_eV": -5.3, "upper_mark_eV": -1.5}, "Pt 5d": {"electrons_per_atom": 9.5, "centre_eV": -2.74, "lower_mark_eV": -3.2, "upper_mark_eV": -2.3}, "Ge 4s": {"electrons_per_atom": 1.6, "centre_eV": -9.07, "lower_mark_eV": -10.6, "upper_mark_eV": -3.2}, "Ge 4p": {"electrons_per_atom": 3.2, "centre_eV": -3.45, "lower_mark_eV": -6.3, "upper_mark_eV": -1.0}}, "states_at_the_fermi_level_per_eV_per_atom": 0.29, "mean_states_per_eV_per_atom_in_ranges_from_the_fermi_level": {"−1.5 to 0 eV": 0.27, "−0.3 to 0 eV": 0.37, "0 to 0.3 eV": 0.38, "0 to 1.5 eV": 0.64}, "shares_at_the_fermi_level_percent": {"Ba 5d": 54, "Ir 5d": 13, "Ge 4p": 11, "Pt 5d": 3, "Ge 4s": 1, "the rest": 18}, "states_at_the_fermi_level_per_eV_per_atom_of_its_element": {"Ba 5d": 0.39, "Ir 5d": 0.19, "Pt 5d": 0.04, "Ge 4s": 0.01, "Ge 4p": 0.16}}, "structure": {"origin_choice": 2, "cell": {"a": 4.336, "c": 15.285}, "sites": [["Ba", "2c", 0.25, 0.25, 0.1786], ["Ba", "2c", 0.25, 0.25, 0.5957], ["Ir", "2a", 0.75, 0.25, 0], ["Pt", "2c", 0.25, 0.25, 0.3823], ["Ge", "2c", 0.25, 0.25, 0.9181]], "relaxed_in": "r²SCAN", "starting_structure": "a calculated one from the Alexandria database"}, "ground_state": {"method": "r²SCAN", "program": "our DFT code", "energy_above_hull_meV_per_atom": 28, "magnetic_order": "none"}, "notes_on_the_results": {"notes": ["Within 1.5 eV of the Fermi level the density of states, per eV and atom and averaged over about 0.1 eV, is highest (0.98) at +0.65 eV. Within 1.5 eV of the Fermi level it is lowest (0.092) at −0.85 eV."]}, "run_times": {"this_property": ["Our DFT code, r²SCAN single point with density of states, 2 runs (10 atoms, 192 k-points, 1,125-point k-mesh for the density of states): 20 to 23 s each on 16 vCPUs (AMD EPYC).", "Of these, the runs added for the analysis of the shells (methods run: r²SCAN) used 5.3 vCPU-minutes.", "Of these, the runs added for the analysis of the Fermi level (methods run: r²SCAN) used 6.1 vCPU-minutes.", "A calculation may also rest on runs that weren't added for it."]}}